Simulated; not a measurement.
{"formula": "Sr2CuAuSb2", "space_group": "P-6m2", "property": "plasma frequency and Fermi velocity", "method": {"name": "r²SCAN+rVV10", "program": "The DFT code and BoltzTraP2 26.3.1", "known_error": "In our tests on 28 metals, its plasma frequencies missed the measured ones by 13% in the median and were mostly too high, most of all in the magnets Fe and FeSn, at 1.7 and 2.6 times the measured."}, "notes": ["The sums over the Fermi surface are at 300 K, without spin–orbit coupling. The plasma frequency is Drude's, unscreened. All electrons are taken to have one mean free path λ, which isn't calculated. Correlations that make electrons heavier are left out."], "caution": "Some of these results are doubtful; see the notes after them.", "values": {"plasma_frequency_eV": 0.57, "rms_fermi_velocity_1e5_m_per_s": 4.53, "resistivity_times_mean_free_path_1e-16_ohm_m2": 931, "lowest_plasma_frequency_eV": 0.19, "highest_plasma_frequency_eV": 0.68, "resistivity_times_mean_free_path_along_best_axis_1e-16_ohm_m2": 689, "resistivity_times_mean_free_path_along_worst_axis_1e-16_ohm_m2": null}, "structure": {"cell": {"a": 4.615, "c": 8.723}, "sites": [["Sr", "2g", 0, 0, 0.2485], ["Cu", "1c", "1/3", "2/3", 0], ["Au", "1f", "2/3", "1/3", 0.5], ["Sb", "1d", "1/3", "2/3", 0.5], ["Sb", "1e", "2/3", "1/3", 0]], "relaxed_in": "r²SCAN+rVV10", "starting_structure": "a calculated one from the Open Quantum Materials Database"}, "ground_state": {"method": "r²SCAN+rVV10", "program": "dft", "energy_above_hull_meV_per_atom": 14, "magnetic_order": "none"}, "notes_on_the_results": {"notes": ["The plasma frequency is 0.68 eV in the ab plane and 0.19 along c, with a root mean square of 0.57. On their own k-mesh, these sums have 0.016 states per eV and atom at the Fermi level.", "The resistivity times λ is 689 × 10⁻¹⁶ Ω m² in the ab plane and 3100 along c, with a harmonic mean of 931. A product of over 999 isn't given as a value, since it is only rough, and the k-mesh's noise can make it far too low.", "These figures aren't quite converged: between the two densest k-meshes that were used, the lowest, the middle and the highest plasma frequency differ by 0.00, 0.04 and 0.04 eV, and their root mean square by 6%.", "A plasma frequency under 0.2 eV may be mostly the k-mesh's noise.", "A check of the slopes at some points suggests that the interpolation makes the plasma frequency about 4% too high.", "In this method it has few carriers, whose number rests on a slight overlap of the bands, so these figures are only rough.", "The remaining notes are on the crystal's structure and ground state.", "The crystal's relaxation began in space group P3m1 with 6 atoms in the primitive cell, and ended within 0.03 Å of the higher symmetry of space group P-6m2.", "The ground state's bands, in r²SCAN+rVV10, touch or overlap only slightly, and that functional can close a real gap."]}, "run_times": {"this_property": ["r²SCAN+rVV10 single point with band energies (6 atoms, 375 k-points, bands at 69 k-points): 48 s on 4 vCPUs (Intel Xeon).", "r²SCAN+rVV10 single point with band energies, 14 runs (6 atoms, 375 k-points): from 12 s (bands at 320 k-points) to 41 s (bands at 2,099 k-points) on 16 vCPUs (AMD EPYC), summing to 5.8 min.", "BoltzTraP2, band interpolation and Boltzmann transport, 5 runs (6 atoms, 4 bands): from 3 s (69 irreducible k-points) to 67 s (2,926 irreducible k-points) on 4 vCPUs, summing to 91 s.", "BoltzTraP2, band interpolation and Boltzmann transport (6 atoms, 4 bands, 8,394 irreducible k-points): 5.6 min on 32 vCPUs (AMD EPYC).", "Together these used 4.7 vCPU-hours."]}}